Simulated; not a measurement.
{"formula": "TaFeIrZn", "space_group": "F-43m", "property": "Mössbauer parameters", "of": {"nucleus": "193Ir"}, "method": {"name": "r²SCAN", "program": "our DFT code", "known_error": "In our tests its isomer shifts missed 7 measured ones by 0.12 mm/s on average, of a range of 2.5, but none was in an alloy."}, "notes": ["The parameters are for atoms at rest. They are calculated with harder PAW data than usual. Velocities are for the γ ray of 73 keV. The splitting has the sign of eQVzz, for the ground level's tabulated quadrupole moment Q of +751 mb (Stone, IAEA, INDC(NDS)-0833, 2021).", "The hyperfine field rests on the calculated magnetic order, leaves out its orbital and dipolar parts, which can be as large, and isn't given as a value. It has hardly been tested at this nucleus, and may be several times off.", "The isomer shift is against Ir metal, from the density at the nucleus by a straight line that is fitted to the measured shifts of 7 sites. So few sites make the known error itself unsure, and five of them are complex ions, which we calculated in salts of our own choice. We have compared this nucleus's splitting with measurement in only one oxide, where they agreed.", "Spin–orbit coupling is left out, which can move the gradients at and beside Ta and Ir. In our tests it moved some heavy elements' by next to nothing, and Bi's in Bi₂Se₃ by over half.", "The gradients are those of the magnetic state, whose order, uneven filling of the orbitals or slight distortion can give a site a gradient or an asymmetry that the structure's symmetry forbids.", "In our repeats, our DFT code's and VASP's largest splittings of this nucleus differed by over a quarter in 8 of 34 crystals.", "The remaining notes are on the crystal's structure and ground state.", "r²SCAN puts the magnetic metals Cr, Fe and Co too low in energy beside many of their compounds, so one that has been made can seem unstable, most of all where that element is among its competing phases.", "r²SCAN can give a metal moments that are too large, or that the real one lacks, and can choose the wrong order."], "caution": "The crystal's structure or ground state is in some doubt; see the notes after the results.", "structure": {"cell": {"a": 6.109}, "sites": [["Ta", "4a", 0, 0, 0], ["Fe", "4c", 0.25, 0.25, 0.25], ["Ir", "4d", 0.75, 0.75, 0.75], ["Zn", "4b", 0.5, 0.5, 0.5]], "relaxed_in": "r²SCAN", "starting_structure": "a calculated one from the Open Quantum Materials Database"}, "values": {"sites": {"Ir": {"isomer_shift_mm_per_s": 1.08, "contact_hyperfine_field_T": null}}}, "ground_state": {"method": "r²SCAN", "program": "our DFT code", "energy_above_hull_meV_per_atom": 61, "magnetic_order": "antiferromagnetic"}, "notes_on_the_results": {"notes": ["At Ir, a coarser mesh of k-points changes the quadrupole splitting by 0.02 mm/s.", "So its gradient, in 10²¹ V/m², isn't given as a value: Vzz = −0.172 along ⟨100⟩ and η = 0.", "At Ir the calculation gives a contact hyperfine field of size 10.1 T.", "By Löwdin's projections, Ir's d orbitals hold 8.09 electrons, and dxy + dx²−y² − (dxz + dyz)/2 − dz² is +0.01, with z along the axis of Vzz. These counts move charge from anions to cations, so they compare only between sites with like neighbours, and to about 0.03 electron. A positive imbalance makes Vzz more positive, but uneven p orbitals, which aren't counted, often outweigh it.", "The structure's symmetry would allow no gradient at Ir, but the magnetic order, or a distortion too slight to be shown, breaks that symmetry.", "The remaining notes are on the crystal's structure and ground state.", "In its magnetic order, a distortion strains the crystal by up to 1.4%, which is averaged out in the structure that is given."]}, "run_times": {"this_property": ["Our DFT code, r²SCAN single point with electric field gradients, 2 runs (8 atoms, spin-polarised, 800 eV cutoff): 2.6 min (1,694 k-points) and 5.5 min (3,528 k-points) on 16 vCPUs (AMD EPYC).", "Our DFT code, r²SCAN single point (8 atoms, 768 k-points, spin-polarised): 2.5 min on 4 vCPUs (AMD EPYC).", "Together these used 2.3 vCPU-hours."]}}